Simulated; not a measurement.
{"subject": "γ-InSe with Sn on 3.12% of the In sites (5.3×10²⁰ cm⁻³)", "series": ["Dopants on 3.12% of the In sites of γ-InSe (5.3×10²⁰ cm⁻³)", "Sn on In in γ-InSe"], "host": {"name": "γ-InSe", "space_group": "R3m", "conventional_vectors_ang": {"a": [4.019, 0.0, 0.0], "b": [-2.01, 3.481, 0.0], "c": [0.0, 0.0, 25.252]}, "about": "Its lattice was relaxed beforehand in our DFT code, with r²SCAN+rVV10. It's the bulk layered crystal, and not a monolayer. Where the cell has several layers, only one holds a dopant.", "conduction_edge_at": "Z", "valence_edge_at": "Z"}, "cell": {"about": "One neutral dopant in a periodic cell with the undoped lattice, so the dopants form an ordered array, all of them substitutional, with no pairs, clusters or compensating defects. It doesn't show whether so much can be dissolved, or how much of it would be active in a real sample. In particular, one neutral dopant can't form a negative DX centre by taking another's electron.", "formula": "In31Se32Sn", "nearest_dopants_apart_ang": 12.5, "vectors_ang": [[-8.038, 4.641, 8.417], [-8.038, -4.641, -8.417], [0.0, -9.282, 8.417]]}, "structure": {"method": "r²SCAN+rVV10 in VASP 6.6.1 (our patched build), on a k-mesh of 3×3×3, through Γ, with our own optimiser. PBEsol first relaxed 12 starts with no symmetry in a cell of 64 atoms: the dopant on each of the 2 distinct sites, and on the best one or two, with its neighbours moved out or in, with a bond broken in either of two ways, and shaken. r²SCAN+rVV10 then relaxed the lowest few there, each with the symmetry that it nearly had, and the best once more with no symmetry and a bond stretched. A form with less symmetry is taken only if it's lower by about 0.03 eV. In r²SCAN+rVV10, a dopant whose valence differs from the replaced atom's began with a moment, and unless one is given lost it, or was lower without it. A hybrid's own relaxation, which wasn't run, might trap a carrier that this leaves free.", "site": "In 3a, beside 3 Se and 1 In (in its layer's upper half, along z)", "point_group": "m", "keeps_the_site's_symmetry": false, "dopant's_move_ang": 0.25, "bonds_ang": ["Se 2.676", "Se 2.712", "Se 2.712", "In 2.963"], "moment_bohr_magnetons": 0.99, "the_replaced_atom's_bonds_ang": ["Se 2.645", "Se 2.645", "Se 2.645", "In 2.787"], "atoms_near_the_dopant_ang": ["Sn 0.000 0.000 0.000", "Se 2.086 -1.204 1.166", "Se -1.887 -1.387 1.368", "Se 0.258 2.327 1.368", "In 0.352 -0.203 -2.935", "In -1.770 3.383 0.011", "In -3.815 -0.158 0.011", "In -1.815 -3.628 -0.036", "In 2.234 3.386 -0.036", "In 2.170 -3.561 -0.085", "In 4.169 -0.098 -0.085"], "other_forms": [{"energy_over_it_eV": 0.03, "site": "In 3a, beside 3 Se and 1 In (in its layer's upper half, along z)", "point_group": "3m", "keeps_the_site's_symmetry": true, "dopant's_move_ang": 0.14, "bonds_ang": ["Se 2.700", "Se 2.700", "Se 2.700", "In 3.014"], "moment_bohr_magnetons": 0.91}, {"energy_over_it_eV": 0.05, "site": "In 3a, beside 3 Se and 1 In (in its layer's lower half, along z)", "point_group": "3m", "keeps_the_site's_symmetry": true, "dopant's_move_ang": 0.11, "bonds_ang": ["Se 2.694", "Se 2.694", "Se 2.694", "In 3.014"], "moment_bohr_magnetons": 0.78}], "notes": ["Another site or form lies close, and the other methods might prefer it."]}, "lattice_strain": {"method": "r²SCAN+rVV10 in VASP 6.6.1 (our patched build): the doped cell's stress, less the undoped cell's and corrected for the plane waves' cutoff and the forces left on its atoms, over the host's stiffness. This is the strain that would free the cell, to first order, averaged over the dopant's orientations. It includes the free carriers' own effect. The bands below are at the undoped lattice, and the gap's further change is the undoped host's under this strain, in r²SCAN+rVV10.", "known_error": "Against measured lattices, for 17 dopants in Si, Ge, diamond, GaAs, GaSb and two oxides, the median error in the strain over the dopants' density was 0.25 Å³, or 9%, with every sign right, which passed our check. In those oxides, Nb's in SrTiO₃ was 1% too large, and Sn's in In₂O₃ 37% too small. It has no layered host.", "mean_linear_strain_percent": 0.094, "by_axis_percent": {"across c": 0.033, "along c": 0.217}, "linear_strain_over_the_dopants'_density_ang3": 1.77, "gap's_further_change_eV": 0.007}, "bands": {"method": "Each method is a self-consistent run in VASP 6.6.1 (our patched build) on the structure above, with a Gaussian smearing of 0.08 eV and no spin–orbit coupling. Our own script unfolds its orbitals by projecting them on the host's Bloch states. A doped cell's band edge is where most of the weight of the host's edge state has gone, so the dopant's own states may lie in the gap beyond it. Where the dopant splits degenerate states, an edge or valley is the mean of those that fold onto one k-point of the cell. Changes are from the same cell with no dopant, and an edge's own shift is against the mean potential at the cores of the host's atoms beyond the dopant's neighbours. A share on an atom is that of the weight within all the atoms' spheres. Carriers count as free where over half of their orbital (or 35%, if that gives a whole number of them) lies on the host's few states nearest the edge, or nearly all on its nearest dozen, and the edge itself holds some. Two filled orbitals that share one such state evenly count as one. The plane waves reach 330 eV, with the PAW files In_d_GW, Se_GW and Sn_d. Levels are from the doped cell's valence edge, and their ranges are over the k-points that were run. The dopant's own are the states with over a quarter of their weight on it, within the energies that were looked at. For these levels, an edge that isn't well defined is taken as the undoped cell's, aligned by the potential at the cores, or, in a cell with no free carriers or partly filled band, as its lowest empty level, if that is higher.", "known_error": "Which of a dopant's carriers are bound, and its own levels, weren't checked against measurements, and one dopant in a cell can't be a mixture of charge states. Mo on 6.25% of In₂O₃'s In sites has no free electrons here in HSE06, though measured Mo-doped films have 2 to 5×10²⁰ cm⁻³. In our tests on F in ZnO and Al in Si, a cutoff of 620 eV with finer grids moved the meta-GGAs' change of gap, Fermi level and mass by at most 1%. For Al in 54 atoms of Si, a finer k-mesh moved HSE06's by 3%, 1% and under 1%. The array's shape matters. For 147 dopants in two shapes of cell, scaled to one concentration, r²SCAN's change of gap differed by a median of 0.012 eV (28% of it), and for one in ten by over 0.04 eV, or more than its own size. ", "r²SCAN, a meta-GGA": {"k_mesh": "3×3×3, through Γ", "spin": "It was started with a moment, and the array's moments are all parallel. An edge's level is the two spins' mean.", "outcome": "The dopant mixes so strongly with the host's conduction band that its electrons are neither clearly free nor clearly bound, so they are given no number, Fermi level or mass.", "moment_bohr_magnetons": {"cell": 1.0, "in_the_dopant's_sphere": 0.11, "in_its_neighbours'": 0.34}, "undoped_gap_eV": 0.809, "conduction_edge": {"note": "It isn't well defined, since the dopant spreads its weight over levels that lie well apart.", "split_in_the_majority_spin_between": [{"shift_eV": -0.303, "weight_percent": 54}, {"shift_eV": 0.207, "weight_percent": 43}]}, "valence_edge": {"shift_eV": -0.022, "weight_kept_percent": 98, "on_the_dopant_percent": 0.6, "minority_spin_over_majority_eV": 0.01}, "gap_between_the_cell's_filled_and_empty_bands_at_the_k_points_run_eV": -0.074, "conduction_band_at_the_level_that_one_electron_for_each_dopant_would_reach": {"slope_over_the_undoped_band's": 0.97, "at_each_pair_of_k_points": [0.89, 1.03, 0.96], "with_only_the_seven_nearest_put_down_to_the_array": 0.95, "with_the_array's_own_slowing": 0.89, "weight_kept_percent": 90, "on_the_dopant_percent": 3.7, "mostly_in_its_shell": "p", "on_the_replaced_atom_when_undoped_percent": 1.3}, "impurity_bands_in_the_gap": [{"spin": "majority", "mean_eV": 0.76, "range_eV": [0.53, 0.81], "filled_percent": 100, "on_the_dopant_percent": 20, "on_its_neighbours_percent": 48, "can_hold_electrons": 1}], "energies_looked_at_eV": [-1.1, 3.7], "notes": ["The cell's own gap is negative, as its filled and empty bands overlap."]}, "TASK, a meta-GGA made for band gaps": {"k_mesh": "3×3×3, through Γ", "spin": "It was started with a moment, and the array's moments are all parallel. An edge's level is the two spins' mean.", "outcome": "It gives no free carriers.", "moment_bohr_magnetons": {"cell": 1.0, "in_the_dopant's_sphere": 0.12, "in_its_neighbours'": 0.31}, "undoped_gap_eV": 1.483, "conduction_edge": {"note": "It isn't well defined, since the dopant spreads its weight over levels that lie well apart.", "split_in_the_minority_spin_between": [{"shift_eV": -0.169, "weight_percent": 73}, {"shift_eV": 0.287, "weight_percent": 24}]}, "valence_edge": {"shift_eV": -0.02, "weight_kept_percent": 98, "on_the_dopant_percent": 0.6, "minority_spin_over_majority_eV": 0.013}, "gap_between_the_cell's_filled_and_empty_bands_at_the_k_points_run_eV": 0.382, "conduction_band_at_the_level_that_one_electron_for_each_dopant_would_reach": {"slope_over_the_undoped_band's": 0.96, "at_each_pair_of_k_points": [0.96, 0.95, 0.97, 0.96], "with_only_the_seven_nearest_put_down_to_the_array": 0.93, "with_the_array's_own_slowing": 0.89, "weight_kept_percent": 95, "on_the_dopant_percent": 4.3, "mostly_in_its_shell": "p", "on_the_replaced_atom_when_undoped_percent": 1.3}, "impurity_bands_in_the_gap": [{"spin": "majority", "mean_eV": 0.92, "range_eV": [0.81, 0.95], "filled_percent": 100, "on_the_dopant_percent": 21, "on_its_neighbours_percent": 48, "can_hold_electrons": 1}], "energies_looked_at_eV": [-1.2, 4.6]}, "LAK, a meta-GGA made for gaps and bonding": {"k_mesh": "3×3×3, through Γ", "spin": "It was started with a moment, and the array's moments are all parallel. An edge's level is the two spins' mean.", "outcome": "It gives no free carriers.", "moment_bohr_magnetons": {"cell": 1.0, "in_the_dopant's_sphere": 0.1, "in_its_neighbours'": 0.37}, "undoped_gap_eV": 1.15, "conduction_edge": {"note": "It isn't well defined, since the dopant spreads its weight over levels that lie well apart.", "split_in_the_majority_spin_between": [{"shift_eV": -0.533, "weight_percent": 30}, {"shift_eV": 0.113, "weight_percent": 66}]}, "valence_edge": {"shift_eV": -0.02, "weight_kept_percent": 98, "on_the_dopant_percent": 0.6, "minority_spin_over_majority_eV": 0.011}, "gap_between_the_cell's_filled_and_empty_bands_at_the_k_points_run_eV": 0.266, "impurity_bands_in_the_gap": [{"spin": "majority", "mean_eV": 0.78, "range_eV": [0.64, 0.82], "filled_percent": 100, "on_the_dopant_percent": 21, "on_its_neighbours_percent": 49, "can_hold_electrons": 1}], "energies_looked_at_eV": [-1.1, 3.9]}, "no_result": {"HSE06": "It wasn't run in this cell."}, "agreement": "The methods that give one agree on the number of free carriers."}, "run_times": ["PBEsol relaxation of a doped cell in VASP, 12 runs (64 atoms): 346 to 962 s each on 8 vCPUs (AMD EPYC, Intel Xeon).", "r²SCAN+rVV10 relaxation of a doped cell in VASP, 4 runs (64 atoms): 1,716 to 7,527 s each on 32 vCPUs (AMD EPYC, Intel Xeon).", "r²SCAN bands of the doped cell in VASP (64 atoms): 2,720 s on 32 vCPUs (Intel Xeon).", "r²SCAN bands of the undoped cell in VASP (64 atoms): 757 s on 32 vCPUs (Intel Xeon).", "TASK bands of the doped cell in VASP (64 atoms): 2,410 s on 32 vCPUs (AMD EPYC).", "TASK bands of the undoped cell in VASP (64 atoms): 1,274 s on 32 vCPUs (AMD EPYC).", "LAK bands of the doped cell in VASP (64 atoms): 2,563 s on 32 vCPUs (AMD EPYC).", "LAK bands of the undoped cell in VASP (64 atoms): 776 s on 32 vCPUs (AMD EPYC).", "r²SCAN+rVV10 stress of the doped cell in VASP (64 atoms): 2,939 s on 32 vCPUs (AMD EPYC).", "r²SCAN+rVV10 stress of the undoped cell in VASP (64 atoms): 1,067 s on 32 vCPUs (Intel Xeon)."]}